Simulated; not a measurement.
{"material": "amorphous Si₄₀Se₅₂Te₈", "nominal_atomic_percent": {"Se": 52.0, "Si": 40.0, "Te": 8.0}, "how_its_cells_were_made": "A learned potential (a NEP) cooled 6 melts of about 100 atoms (starting temperature 1200 K) at 0.7 K/ps, under 0.3 GPa, and another, PET-MAD, annealed them. VASP, in r²SCAN+rVV10 without spin, then relaxed each glass's atoms and volume at 0 K. The melts were cooled under a load, which was chosen to bring six trial glasses near their measured densities. So fast a quench leaves more disorder than a real glass has, and the composition may really crystallise or unmix.", "cell": "Number 3 of 6. One cell's values scatter about the glass's.", "atoms_in_the_cell": {"Se": 52, "Si": 40, "Te": 8}, "structure": {"method": "A learned potential's quench, last relaxed in r²SCAN+rVV10 by our DFT code.", "cubic_cell_side_angstrom": 14.51, "positions_angstrom": {"Se": [[4.81, 3.74, 12.66], [0.66, 3.42, 12.63], [2.62, 1.63, 7.23], [10.19, 12.3, 14.07], [3.11, 10.16, 5.21], [10.98, 0.9, 7.97], [4.94, 13.26, 6.99], [7.98, 13.62, 4.87], [1.02, 12.64, 7.47], [9.8, 3.99, 0.71], [3.66, 10.99, 8.99], [9.24, 10.01, 5.51], [7.73, 9.19, 12.39], [4.27, 12.52, 12.55], [6.25, 9.34, 7.04], [5.89, 5.22, 5.82], [14.41, 2.55, 9.06], [3.73, 11.19, 1.62], [8.84, 3.88, 8.57], [6.81, 8.28, 3.39], [5.13, 3.3, 9.23], [2.39, 0.61, 10.82], [0.77, 8.99, 8.52], [12.77, 9.58, 13.88], [9.2, 12.12, 8.22], [10.44, 2.44, 3.76], [12.44, 8.47, 2.89], [4.91, 14.5, 1.36], [12.96, 4.84, 2.44], [12.17, 1.11, 0.56], [9.61, 6.12, 4.03], [14.06, 6.79, 5.51], [5.64, 1.65, 4.79], [3.21, 6.72, 3.64], [11.79, 8.88, 10.74], [0.9, 3.25, 4.33], [8.51, 0.49, 1.26], [2.48, 5.86, 10.77], [13.21, 0.36, 11.8], [12.15, 3.91, 6.15], [13.33, 5.9, 9.17], [8.74, 7.0, 0.67], [12.88, 6.08, 13.3], [7.16, 0.59, 8.81], [1.52, 13.8, 14.33], [7.66, 11.5, 1.79], [9.99, 5.86, 10.97], [11.53, 12.76, 5.24], [2.47, 5.41, 7.22], [9.77, 13.9, 11.18], [10.69, 7.28, 7.36], [6.03, 4.71, 1.59]], "Si": [[4.64, 12.84, 2.92], [9.47, 12.94, 1.63], [3.53, 8.01, 11.0], [9.45, 12.24, 5.96], [13.68, 4.71, 4.6], [4.47, 5.15, 14.44], [12.52, 5.99, 6.94], [9.48, 8.53, 13.64], [10.26, 1.91, 1.54], [3.64, 12.99, 0.19], [0.42, 1.7, 11.15], [10.62, 9.77, 2.51], [11.92, 1.93, 12.93], [9.29, 14.26, 8.99], [9.02, 7.99, 2.71], [3.98, 6.48, 5.77], [13.81, 9.63, 1.45], [7.03, 9.92, 4.96], [11.27, 7.06, 9.56], [11.13, 7.34, 12.4], [6.7, 12.02, 3.84], [12.66, 3.75, 9.93], [2.14, 13.31, 12.2], [4.1, 8.64, 6.64], [3.99, 0.47, 5.84], [4.55, 3.65, 4.8], [1.35, 11.11, 9.14], [3.09, 8.67, 8.76], [11.19, 12.02, 3.06], [10.02, 1.64, 11.54], [10.7, 4.52, 2.78], [4.09, 4.74, 2.8], [10.73, 10.16, 0.17], [7.27, 2.67, 9.77], [2.52, 3.53, 5.96], [3.07, 11.95, 6.68], [4.53, 4.95, 10.75], [6.89, 6.96, 12.72], [12.95, 3.98, 12.31], [10.6, 2.65, 9.42]], "Te": [[13.53, 12.13, 2.15], [7.87, 2.7, 12.23], [0.49, 11.55, 11.43], [5.89, 7.02, 10.22], [1.41, 8.63, 1.04], [2.57, 13.6, 4.27], [2.42, 4.19, 1.05], [4.63, 7.58, 13.94]]}}, "density": {"method": "The volume that VASP's r²SCAN+rVV10 gave after the learned potential's quench.", "known_error": "It was about 4% under the measured density in 32 chalcogenide glasses and films.", "g_per_cm3": 3.4}, "thermal_conductivity": {"method": "Calculated by the harmonic theory of Allen and Feldman, in r²SCAN+rVV10 without spin, by our plane-wave PAW DFT code. That relaxed the cell's atoms again at its volume, to 0.003 eV/Å, and found its force constants by perturbation theory, at 300 eV and Γ. They were interpolated to 4×4×4 wavevectors, with the long-ranged forces of the Born charges. A mode's diffusivity sums its couplings to the others by the heat flux, and we gave that sum's delta function a Gaussian's standard deviation of 0.52 meV, which is four spacings of the lower half of the modes. The modes have Bose–Einstein statistics, and the structure is frozen at every temperature. Anharmonicity, the long free paths of sound waves, any electrons' heat and a film's interfaces are left out.", "known_error": "It usually reads low, and it failed its check on changes. For about 35 chalcogenide glasses and films at room temperature, it gave a median of about 0.75 of the measured value, and 0.6 to 1.15 for eight in ten. Most bulk selenides read about 0.7, as did Ge₂Sb₂Te₅, the best-measured film, while one laboratory's films and two Te-rich glasses mostly read high. It followed the changes among bulk Ge–Ga–Se glasses, but among like tellurides it did worse than assuming none. Other temperatures are unchecked, and many such glasses soften or crystallise below 600 K.", "at_300_k_w_per_m_k": 0.158, "along_x_y_and_z_at_300_k_w_per_m_k": [0.124, 0.172, 0.178], "by_temperature_w_per_m_k": {"100 K": 0.127, "150 K": 0.141, "200 K": 0.149, "250 K": 0.154, "300 K": 0.158, "400 K": 0.162, "500 K": 0.164, "600 K": 0.165}}, "dielectric_response": {"method": "Perturbation theory in r²SCAN+rVV10 by our DFT code, on one shifted k-point, with the ions' part from the harmonic modes at Γ. One soft mode can dominate that part in a cell.", "known_error": "These weren't checked against measurements, and defect levels in a quenched cell's gap can inflate them. In 99 chalcogenide cells the electronic constant was a median 6% above that of a method in VASP, and the static one 9%.", "electronic_dielectric_constant": 5.66, "static_dielectric_constant": 8.07, "mean_born_charges_e": {"Se": -1.22, "Si": 1.78, "Te": -0.96}}, "run_times": ["r²SCAN+rVV10 relaxation, perturbation theory with a field and Allen–Feldman sums in our DFT code (100 atoms): 757 s on 16 vCPUs (AMD EPYC)."]}